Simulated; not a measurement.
{"title": "GeH₂* → Ge* + H₂(g), bridging neighbouring atoms of two dimers in one row (Ge and Ge) on otherwise H-covered Ge(001)-2×1", "sort": "elimination from an adsorbed fragment", "process": "epitaxy on Ge from the vapour, or its doping, pretreatment or contamination", "equation": "GeH₂* → Ge* + H₂(g)", "surface": "H-covered Ge(001)-2×1: rows of dimers, eight to a cell. Each dangling bond bears H, except at the reacting site. The site is neighbouring atoms of two dimers in one row (Ge and Ge), which the group bridges. In the equation, * marks a group on the surface.", "series": [{"series": "elimination from an adsorbed fragment, as the reaction changes (crystal: Ge; face: (001)-2×1; cover of the other sites: H; bridging neighbouring atoms of two dimers in one row (Ge and Ge))", "what_changes": "the reaction", "here": "GeH₂* → Ge* + H₂(g)"}, {"series": "elimination from an adsorbed fragment, as the crystal changes (reaction: GeH₂* → Ge* + H₂(g); face: (001)-2×1; cover of the other sites: H; site: neighbouring atoms of two dimers in one row, bridged)", "what_changes": "the crystal", "here": "Ge, bridging neighbouring atoms of two dimers in one row (Ge and Ge)"}, {"series": "elimination from an adsorbed fragment, as the site changes (reaction: GeH₂* → Ge* + H₂(g); crystal: Ge; face: (001)-2×1; cover of the other sites: H)", "what_changes": "the site", "here": "bridging neighbouring atoms of two dimers in one row (Ge and Ge)"}, {"series": "elimination from an adsorbed fragment, as the cover of the other sites changes (reaction: GeH₂* → Ge* + H₂(g); crystal: Ge; face: (001)-2×1; bridging neighbouring atoms of two dimers in one row (Ge and Ge))", "what_changes": "the cover of the other sites", "here": "H"}], "method": {"slab": "The slab has 7 atomic layers, and was built at the bulk's r²SCAN+rVV10 lattice constants. Its lowest two layers are held, as is the underside's ending of H. The top's reconstruction and cover were chosen, and weren't tested against others. For this record DFT relaxed all but the 64 held atoms of the slab's 161 (Ge₁₁₃H₄₈), in a periodic cell of 16.00 by 16.00 Å at 90° (2.56 nm²) that is 27.5 Å high.", "dft": "Plane-wave PAW DFT in our DFT code, with a cutoff of 510 eV (around which the plane waves fade out), the single k-point (0.25, 0.25), Gaussian smearing of 0.02 eV and a dipole correction. Each gas is one molecule in a box, at the same cutoff. Structures were converged on r²SCAN+rVV10's own forces, to 0.03 eV/Å unless a doubt says otherwise, by our optimiser, in which a learned potential only chooses the next point. Each energy is then a single point with a search for lower electronic states, magnetic ones included. The values in HSE06-D3(BJ), rev-vdW-DF2, RPBE and ωB97M-V are such single points on r²SCAN+rVV10's structures, and not those methods' own minima or saddles. RPBE has no dispersion term, so can put a state that dispersion binds, as it does a large adsorbed molecule, far too high.", "search": "Paths were searched with the potential PET-MAD (PET-MAD-S 1.6, learned from r²SCAN without spin), with D3(BJ) added. From 2 choices of reacting atoms it relaxed 103 poses with the bonds half made, tried to climb from 11 of them to saddles, and drove the bonds from 10 other starts, and found 16 paths, repeats included. 4 of the lowest paths were then tried in DFT. The record gives one that runs downhill from the gas if there is one, and otherwise the lowest, preferring those without side reactions. Each saddle has a negative curvature in DFT, and was followed down on both sides. A lower path, or another reaction altogether, may exist.", "clusters": "A value “on a cluster” is the slab's in ωB97M-V, plus the named method's less ωB97M-V's on H12Ge6, which is cut from each structure around the reacting atoms, with H on its 10 cut bonds. A gas is its own cluster. Those runs are our DFT code's, all-electron and scalar-relativistic, with the functionals in x2c-TZVPPall with added diffuse functions, and with no counterpoise correction. CCSD(T) is on restricted Hartree–Fock orbitals, with a frozen core and frozen natural orbitals, in x2c-TZVPPall, and MP2 adds the step to x2c-QZVPPall with diffuse functions, without extrapolating. Whatever the cluster leaves out, such as most of a molecule's binding by dispersion, stays the hybrid's. As a test of the cut, the change from r²SCAN+rVV10 to ωB97M-V in the barrier differs by 0.03 eV between cluster and slab, or 2% of that value.", "zero_point_terms": "They are harmonic, from the vibrations of 5 atoms at and around the reacting bonds, with all the others held. Each is for r²SCAN+rVV10's own states, and needn't suit a method whose value is between others. "}, "known_errors": ["This sort of step hasn't been checked against measurements. Where 17 of our saddles' energies from the gas were set against experiments, mostly for small molecules on silicon and metals, r²SCAN+rVV10 was off by 0.38 eV on average (70% of their mean size), and too low in 16. On the same structures the error was 0.30 eV (55%) in rev-vdW-DF2, 0.28 eV (51%) in RPBE.", "In 94 random steps of this kind, a second search with two to four times the tries found a path more than 0.1 eV lower, or one with no barrier, in 6, where barriers averaged 1.0 eV. Six slower ones hadn't ended, and neither search can find a mechanism that wasn't among its routes.", "On our structures, mostly of non-metals, VASP's single points repeated 133 of r²SCAN+rVV10's barriers to 0.008 eV on average (1% of their mean size), and 159 reaction energies to 0.012 eV (1%). A finer k-mesh moved such values by under 0.01 eV on average (under 1%), and by 0.17 eV at most.", "Energies are electronic ones, extrapolated to no smearing, with no zero-point, thermal or entropy terms and no spin–orbit coupling. They hold for this slab and coverage, and the slab's size wasn't varied for this case."], "reacting_bonds": {"site_and_mechanism": "the group's H leaves with one of its own H atoms", "bonds_to_form": ["H160–H161"], "bonds_to_break": ["Ge159–H160", "Ge159–H161"]}, "outcome": "One saddle was found on the path.", "values": [{"quantity": "barrier", "definition": "The energy of the saddle less that of the surface before the step.", "eV": {"r²SCAN+rVV10": 1.6, "CCSD(T) on a cluster": 1.78, "HSE06-D3(BJ)": 1.66, "rev-vdW-DF2": 1.43, "RPBE": 1.47, "ωB97M-V": 1.79}, "agreement": "The slab's 4 methods with dispersion span 0.36 eV, or 23% of r²SCAN+rVV10's value.", "zero_point_term_to_add_eV": {"r²SCAN+rVV10": -0.12}}, {"quantity": "reverse barrier", "definition": "The energy of the saddle less that of the path's end.", "eV": {"r²SCAN+rVV10": 1.05, "CCSD(T) on a cluster": 1.22, "HSE06-D3(BJ)": 1.12, "rev-vdW-DF2": 1.15, "RPBE": 1.19, "ωB97M-V": 1.14}, "agreement": "The slab's 4 methods with dispersion span 0.10 eV, or 10% of r²SCAN+rVV10's value.", "zero_point_term_to_add_eV": {"r²SCAN+rVV10": -0.03}}, {"quantity": "reaction energy", "definition": "The energy of the products apart less that of the surface before the step. It's negative where the step releases energy. The surface after was relaxed from this path's end, and may not be in its lowest form.", "eV": {"r²SCAN+rVV10": 0.56, "CCSD(T) on a cluster": 0.57, "HSE06-D3(BJ)": 0.58, "rev-vdW-DF2": 0.3, "RPBE": 0.28, "ωB97M-V": 0.68}, "agreement": "The slab's 4 methods with dispersion agree on the sign, and span 0.38 eV, or 68% of r²SCAN+rVV10's value. RPBE, without dispersion, has the same sign as r²SCAN+rVV10.", "zero_point_term_to_add_eV": {"r²SCAN+rVV10": -0.12}}, {"quantity": "reaction energy before anything leaves", "definition": "The energy of the path's end less that of the surface before the step.", "eV": {"r²SCAN+rVV10": 0.54, "CCSD(T) on a cluster": 0.55, "HSE06-D3(BJ)": 0.55, "rev-vdW-DF2": 0.28, "RPBE": 0.28, "ωB97M-V": 0.65}, "agreement": "The slab's 4 methods with dispersion agree on the sign, and span 0.37 eV, or 69% of r²SCAN+rVV10's value. RPBE, without dispersion, has the same sign as r²SCAN+rVV10.", "zero_point_term_to_add_eV": {"r²SCAN+rVV10": -0.09}}, {"quantity": "desorption energy of what leaves", "definition": "The energy of the products apart less that of the path's end. It includes the surface's relaxation afterwards, and no barrier to it was searched for.", "eV": {"r²SCAN+rVV10": 0.02, "CCSD(T) on a cluster": 0.02, "HSE06-D3(BJ)": 0.04, "rev-vdW-DF2": 0.02, "RPBE": 0.0, "ωB97M-V": 0.03}, "agreement": "The slab's 4 methods with dispersion agree on the sign, and span 0.02 eV.", "zero_point_term_to_add_eV": {"r²SCAN+rVV10": -0.03}}], "rate_constants": {"about": "log₁₀ of rates in s⁻¹ over one saddle at one site, by harmonic transition-state theory. Each takes its method's energies, and r²SCAN+rVV10's quantum vibrations of the atoms that the zero-point terms cover, with those under 50 cm⁻¹ raised to that. The spread is that of the methods with dispersion. It isn't the whole error, since tunnelling, other paths, anharmonic motion and the other atoms' entropy are left out. None is given where a barrier is too low for the theory, or from a molecule that the method binds by under 3kT. They haven't been checked against measurements, and aren't rates of growth or etching.", "tables": [{"of": "From the surface before the step over the saddle.", "rates": [{"celsius": 300, "log10_per_second": {"r²SCAN+rVV10": 0.4, "CCSD(T) on a cluster": -1.2, "HSE06-D3(BJ)": -0.2, "rev-vdW-DF2": 1.9, "RPBE": 1.5, "ωB97M-V": -1.3}, "spread_in_decades": 3.2}, {"celsius": 400, "log10_per_second": {"r²SCAN+rVV10": 2.4, "CCSD(T) on a cluster": 1.1, "HSE06-D3(BJ)": 1.9, "rev-vdW-DF2": 3.7, "RPBE": 3.3, "ωB97M-V": 0.9}, "spread_in_decades": 2.8}, {"celsius": 500, "log10_per_second": {"r²SCAN+rVV10": 3.9, "CCSD(T) on a cluster": 2.7, "HSE06-D3(BJ)": 3.5, "rev-vdW-DF2": 5.0, "RPBE": 4.7, "ωB97M-V": 2.6}, "spread_in_decades": 2.4}]}]}, "states": {"about": "All of these are r²SCAN+rVV10's, unless a key names another method. An atom's number is its place in the cell, and a bonded neighbour is any atom within about 1.3 times the sum of the covalent radii, which at a saddle can be a mere contact. Energies count from the surface before the step, with any arriving gas far away. An imaginary wavenumber is from DFT's curvature along a direction that the optimiser's model gave, so its size is a lower limit. Stiff vibrations are the harmonic ones above 1300 cm⁻¹, of the atoms around the reacting bonds alone. Bader's charges are left out where their basins were doubtful, and on a slab with covalent bonds between like atoms, where their signs can mislead. Löwdin's are on another scale, and are too positive by the electrons that their orbitals miss, as their mean shows. A slab's gap and edges are those of the whole thin slab at its k-points, surface states and underside included, so they aren't the material's own. Those points omit Γ, so they can overstate even the slab's gap, and serve only to compare states. Where a molecule has no bound empty level, its LUMO is a state of its box. The dipole is the whole cell's, and is positive where its positive end is on top.", "in_order": [{"state": "the surface before the step", "is": "a minimum", "energy_eV": 0.0, "lengths_Å": {"H160–H161": 2.49, "Ge159–H160": 1.54, "Ge159–H161": 1.54}, "stiff_vibrations_per_cm": [2039, 2070], "bonded_neighbours_Å": {"Ge159": "H160 1.54, H161 1.54, Ge15 2.52, Ge11 2.52", "H160": "Ge159 1.54", "H161": "Ge159 1.54"}, "loewdin_charges_e": {"Ge159": 0.23, "H160": -0.04, "H161": -0.03, "mean of all atoms": 0.03}, "gap_eV": {"r²SCAN+rVV10": 1.57, "HSE06-D3(BJ)": 1.96}, "band_edges_from_the_vacuum_eV": {"r²SCAN+rVV10": {"highest_filled": -5.1, "lowest_empty": -3.53}, "HSE06-D3(BJ)": {"highest_filled": -5.27, "lowest_empty": -3.31}}, "dipole_e_Å": 0.21}, {"state": "the path's start", "is": "a minimum", "energy_eV": 0.0, "lengths_Å": {"H160–H161": 2.49, "Ge159–H160": 1.54, "Ge159–H161": 1.54}}, {"state": "the saddle", "is": "a saddle", "energy_eV": 1.6, "lengths_Å": {"H160–H161": 1.24, "Ge159–H160": 1.63, "Ge159–H161": 1.69}, "angles_deg": {"Ge159–H160–H161": 71, "Ge159–H161–H160": 65}, "imaginary_wavenumber_per_cm": 1178, "stiff_vibrations_per_cm": [1627, 1724], "bonded_neighbours_Å": {"Ge159": "H160 1.63, H161 1.69, Ge11 2.60, Ge15 2.60", "H160": "Ge159 1.63", "H161": "Ge159 1.69"}, "loewdin_charges_e": {"Ge159": 0.0, "H160": 0.05, "H161": 0.09, "mean of all atoms": 0.03}, "gap_eV": {"r²SCAN+rVV10": 1.41, "HSE06-D3(BJ)": 1.78}, "dipole_e_Å": 0.21}, {"state": "the path's end", "is": "a minimum", "energy_eV": 0.54, "lengths_Å": {"H160–H161": 0.74, "Ge159–H160": 3.59, "Ge159–H161": 3.28}, "stiff_vibrations_per_cm": [4407], "bonded_neighbours_Å": {"Ge159": "Ge15 2.51, Ge11 2.51, Ge27 2.61", "H160": "H161 0.74", "H161": "H160 0.74"}, "loewdin_charges_e": {"Ge159": 0.07, "H160": 0.05, "H161": 0.03, "mean of all atoms": 0.03}, "gap_eV": {"r²SCAN+rVV10": 1.42, "HSE06-D3(BJ)": 1.79}, "dipole_e_Å": 0.17, "other_bonds_since_the_reactants": "Ge27–Ge159 formed"}, {"state": "the surface after the step", "is": "a minimum", "bonded_neighbours_Å": {"Ge159": "Ge15 2.51, Ge11 2.51, Ge27 2.60"}, "loewdin_charges_e": {"Ge159": 0.07, "mean of all atoms": 0.03}, "gap_eV": {"r²SCAN+rVV10": 1.41, "HSE06-D3(BJ)": 1.78}, "band_edges_from_the_vacuum_eV": {"r²SCAN+rVV10": {"highest_filled": -5.05, "lowest_empty": -3.64}, "HSE06-D3(BJ)": {"highest_filled": -5.19, "lowest_empty": -3.42}}, "dipole_e_Å": 0.16, "other_bonds_since_the_reactants": "Ge27–Ge159 formed"}, {"state": "the leaving gas", "is": "a molecule of H₂", "lengths_Å": {"H160–H161": 0.74}, "stiff_vibrations_per_cm": [4432], "bonded_neighbours_Å": {"H160": "H161 0.74", "H161": "H160 0.74"}, "loewdin_charges_e": {"H160": 0.04, "H161": 0.04, "mean of all atoms": 0.04}, "homo_lumo_gap_eV": {"r²SCAN+rVV10": 10.91, "HSE06-D3(BJ)": 11.49}}]}, "structures": {"about": "Positions in Å of the reacting groups and the atoms that hold them, with the vacuum along +z. The slab is periodic in its plane, so two bonded atoms may be printed a cell apart. The minima and saddles are r²SCAN+rVV10's.", "the path's start": "Ge11 8.74 8.23 15.35; Ge15 8.74 11.77 15.35; Ge27 8.19 10.00 13.75; Ge159 8.04 10.00 17.00; H160 6.50 10.00 17.10; H161 8.60 10.00 18.44", "the saddle": "Ge11 8.74 8.23 15.35; Ge15 8.74 11.77 15.35; Ge27 8.19 10.00 13.76; Ge159 7.84 10.00 17.03; H160 8.85 10.00 18.31; H161 9.51 10.00 17.26", "the path's end": "Ge11 8.78 8.13 15.45; Ge15 8.78 11.87 15.44; Ge27 8.11 10.00 13.84; Ge159 7.35 10.00 16.33; H160 7.55 9.93 19.92; H161 8.17 9.94 19.51"}, "run_times": ["relaxations with the learned potential PET-MAD and D3(BJ) (161 atoms): 34 s on 8 vCPUs (AMD EPYC).", "search for the step's paths with the learned potential PET-MAD and D3(BJ) (161 atoms): 1,885 s on 16 vCPUs (Intel Xeon).", "r²SCAN+rVV10 relaxation in our DFT code, with the learned potential PET-MAD choosing the steps, 2 runs (159 to 161 atoms): 123 to 327 s each on 16 vCPUs (AMD EPYC, Intel Xeon).", "r²SCAN+rVV10 single point in our DFT code, with a search for lower electronic states, 6 runs (159 to 161 atoms): 265 to 1,390 s each on 16 vCPUs (AMD EPYC, AMD EPYC 9755, Intel Xeon).", "r²SCAN+rVV10 search for saddles and their ends in our DFT code, with the learned potential PET-MAD choosing the steps (161 atoms): 9,961 s on 16 vCPUs (AMD EPYC).", "r²SCAN+rVV10 relaxation of a molecule in our DFT code, with the learned potential PET-MAD choosing the steps (2 atoms): 23 s on 8 vCPUs (Intel Xeon).", "r²SCAN+rVV10 single point of a molecule in our DFT code, with a search for lower electronic states (2 atoms): 21 s on 8 vCPUs (AMD EPYC).", "rev-vdW-DF2 single point of a molecule in our DFT code, with a search for lower electronic states (2 atoms): 10 s on 8 vCPUs (AMD EPYC).", "RPBE single point of a molecule in our DFT code, with a search for lower electronic states (2 atoms): 5 s on 8 vCPUs (Intel Xeon).", "HSE06-D3(BJ) single point of a molecule in our DFT code, with a search for lower electronic states (2 atoms): 9 s on 8 vCPUs (AMD EPYC).", "ωB97M-V single point of a molecule in our DFT code, with a search for lower electronic states (2 atoms): 24 s on 8 vCPUs (AMD EPYC).", "rev-vdW-DF2 single point in our DFT code, with a search for lower electronic states (161 atoms): 662 s on 16 vCPUs (Intel Xeon).", "RPBE single point in our DFT code, with a search for lower electronic states (161 atoms): 221 s on 16 vCPUs (Intel Xeon).", "HSE06-D3(BJ) single point in our DFT code, with a search for lower electronic states (161 atoms): 40 s on one H100.", "ωB97M-V single point in our DFT code, with a search for lower electronic states (161 atoms): 140 s on one H100.", "rev-vdW-DF2 single points on 3 structures in our DFT code, with a search for lower electronic states (161 atoms): 2,028 s on 16 vCPUs (Intel Xeon).", "RPBE single points on 3 structures in our DFT code, with a search for lower electronic states (161 atoms): 946 s on 16 vCPUs (AMD EPYC 9755).", "HSE06-D3(BJ) single points on 3 structures in our DFT code, with a search for lower electronic states (161 atoms): 119 s on one H100.", "ωB97M-V single points on 3 structures in our DFT code, with a search for lower electronic states (161 atoms): 396 s on one H100.", "r²SCAN+rVV10 force constants by finite differences in our DFT code, 4 runs (159 to 161 atoms): 618 to 1,776 s each on 16 vCPUs (AMD EPYC, AMD EPYC 9755, Intel Xeon).", "r²SCAN+rVV10 force constants by finite differences in our DFT code (2 atoms): 18 s on 8 vCPUs (AMD EPYC).", "single points of a molecule or a capped cluster in HSE06-D3(BJ), ωB97M-V, r²SCAN+rVV10, in a triple-zeta basis, in our DFT code, 5 runs (2 to 18 atoms): 4 to 55 s each on 8 vCPUs (AMD EPYC, Intel Xeon).", "CCSD(T) of a molecule or a capped cluster in a triple-zeta basis, with MP2 in a quadruple-zeta one, in our DFT code, 4 runs (16 to 18 atoms): 53 to 160 s each on 32 vCPUs (AMD EPYC).", "CCSD(T) of a molecule or a capped cluster in a triple-zeta basis, with MP2 in a quadruple-zeta one, in our DFT code (2 atoms): 7 s on 8 vCPUs (Intel Xeon)."]}